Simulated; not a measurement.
{"formula": "CaPb2(BO3)2", "space_group": "C2/m", "property": "refractive index and optical absorption", "method": {"name": "r²SCAN by independent particles, moved to HSE06's gap, without excitons, local fields, phonons or spin–orbit coupling", "program": "dft", "known_error": "In our tests on 54 crystals with direct gaps over 1.2 eV, it missed the refractive index measured below the gap by 3% on average, while Abbe numbers were about a quarter too high, and absorption near the edge was often only half the measured."}, "notes": ["Local fields, which are strong in a molecule or a molecular ion, would lower the index most along its bonds, and can halve the birefringence. If p, d or f levels of Pb form a band edge, spin–orbit coupling mixes them, which can shrink the spread between polarisations.", "The onsets share the error of HSE06's gap. In our tests on 56 compounds of Tl, Pb or Bi, HSE06 without spin–orbit coupling missed the measured gap by 0.5 eV on average, and was usually too wide.", "Coordinates of k are in the reciprocal axes of the conventional cell.", "The remaining notes are on the crystal's structure and ground state.", "The gap in r²SCAN is typically 20 to 30% too narrow, by our tests.", "With spin–orbit coupling a gap in r²SCAN is usually too narrow, so it needn't be nearer the real one than the gap without."], "caution": "Some of these results are doubtful; see the notes after them.", "values": {"refractive_index_at_long_wavelengths": 2.09, "electronic_permittivity": 4.38, "refractive_index_at_589_nm": 2.17, "refractive_index_at_589_nm_by_polarisation": {"at 15° from c": 2.03, "along b": 2.17, "at 19° from a": 2.29}, "birefringence_at_long_wavelengths": 0.222, "birefringence_at_589_nm": 0.257, "abbe_number": 20, "onset_of_direct_absorption_at_1_per_μm_eV": 3.71, "onset_above_band_gap_eV": 0.35, "onset_of_direct_absorption_at_10_per_μm_eV": 4.25, "direct_absorption_at_589_nm_per_μm": 0, "efficiency_of_an_ideal_solar_cell_0.5_μm_thick_by_direct_absorption_percent": 0.5}, "structure": {"cell": {"a": 9.467, "b": 5.386, "c": 6.829, "beta": 123.72}, "sites": [["Ca", "2a", 0, 0, 0], ["Pb", "4i", 0.2076, 0, 0.6611], ["B", "4i", 0.4575, 0, 0.2573], ["O", "4i", 0.2942, 0, 0.1921], ["O", "8j", 0.0478, 0.2815, 0.2876]], "relaxed_in": "r²SCAN", "starting_structure": "a calculated one from the Alexandria database"}, "ground_state": {"method": "r²SCAN", "program": "dft", "energy_above_hull_meV_per_atom": 34, "magnetic_order": "none"}, "notes_on_the_results": {"notes": ["Every transition is moved up by 0.61 eV, which makes the least direct gap 3.70 eV, as in HSE06. The band gap in HSE06 is 3.36 eV, and without phonons nothing is absorbed between the two.", "The transition across r²SCAN's least direct gap, at the zone-boundary point k = (1, 0, 0), is allowed: its Kane energy 2|p|²/m is 3.34 eV, as a mean over polarisations.", "Some polarisation reaches 1 per μm at 3.70 eV, and at 4.30 eV all of them do, a spread of 0.60 eV. The first polarisation lies nearly perpendicular to the bc plane and the last at 3° from c, 88° apart.", "Up to 11 eV, the mean ε₂, smoothed by 0.1 eV, has peaks of 4.9 at 5.5 eV, 5.8 at 6.1 eV and 6.2 at 7.1 eV.", "Spin–orbit coupling, which is left out, narrows the least direct gap by 0.28 eV, and may move the onsets by as much."]}, "run_times": {"this_property": ["HSE06 single point with band energies (11 atoms, 75 k-points, bands at 6 k-points): 10 s on 16 vCPUs (AMD EPYC).", "r²SCAN single point with independent-particle optics (11 atoms, 120 k-points, 60-point k-mesh for the optics, 78 bands, k·p interpolation between the k-points): 49 s on 4 vCPUs (Intel Xeon).", "r²SCAN single point with independent-particle optics (11 atoms, 120 k-points, 1 k-point for the optics, 23 empty bands): 17 s on 4 vCPUs (Intel Xeon).", "Together these used 7.1 vCPU-minutes."]}}